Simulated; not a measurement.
{"formula": "Pd9ZnBi2", "space_group": "P4/mmm", "property": "Bader charges", "method": {"name": "r²SCAN, with Bader's analysis of the density", "program": "our DFT code", "known_error": "In our tests on over 100 crystals, our DFT code's and VASP's mean charges of an element differed by 0.01 e in the median, and by about 0.3 e at most, in perchlorates, where our DFT code's match a calculation with all the electrons."}, "notes": ["Sites are numbered by element in the order of the structure's list, and are given only where an element's atoms differ by 0.05 e or more.", "A Bader charge is not an oxidation state: in a salt it's usually smaller, and in an alloy it also counts how the atoms share the space.", "Our own script averages the atoms' charges, and gives any maximum of the density on a bond between two like atoms of a non-metal or metalloid to those atoms.", "Electrons between the atoms, as in an electride, count as an atom's unless the density has a maximum there.", "The values leave out spin–orbit coupling."], "values": {"mean_charges_e": {"Pd": -0.22, "Zn": 0.54, "Bi": 0.73}, "charges_of_unlike_sites_e": {"Pd1": -0.18, "Pd2": -0.2, "Pd3": -0.24, "Pd4": -0.23}, "mean_basin_volumes_Å3": {"Pd": 16.4, "Zn": 11.7, "Bi": 18.4}}, "structure": {"cell": {"a": 4.042, "c": 11.973}, "sites": [["Pd", "1a", 0, 0, 0], ["Pd", "2e", 0, 0.5, 0.5], ["Pd", "2g", 0, 0, 0.3323], ["Pd", "4i", 0, 0.5, 0.1537], ["Zn", "1c", 0.5, 0.5, 0], ["Bi", "2h", 0.5, 0.5, 0.3194]], "relaxed_in": "r²SCAN", "starting_structure": "a calculated one from the Alexandria database"}, "ground_state": {"method": "r²SCAN", "program": "our DFT code", "energy_above_hull_meV_per_atom": 1, "magnetic_order": "none"}, "run_times": {"this_property": ["Our DFT code, r²SCAN single point with Bader charges (12 atoms, 432 k-points): 32 s on 4 vCPUs (AMD EPYC)."]}}